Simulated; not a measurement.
{"formula": "Ru4ZnAl5", "space_group": "P4/mmm", "property": "Bader charges", "method": {"name": "r²SCAN, with Bader's analysis of the density", "program": "our DFT code", "known_error": "In our tests on over 100 crystals, our DFT code's and VASP's mean charges of an element differed by 0.01 e in the median, and by about 0.3 e at most, in perchlorates, where our DFT code's match a calculation with all the electrons."}, "notes": ["Sites are numbered by element in the order of the structure's list, and are given only where an element's atoms differ by 0.05 e or more.", "A Bader charge is not an oxidation state: in a salt it's usually smaller, and in an alloy it also counts how the atoms share the space.", "Our own script averages the atoms' charges, and gives any maximum of the density on a bond between two like atoms of a non-metal or metalloid to those atoms.", "Electrons between the atoms, as in an electride, count as an atom's unless the density has a maximum there."], "values": {"mean_charges_e": {"Ru": -2.25, "Zn": -0.62, "Al": 1.92}, "charges_of_unlike_sites_e": {"Ru1": -2.4, "Ru2": -2.1, "Al1": 2.01, "Al2": 1.79, "Al3": 2.02}, "mean_basin_volumes_Å3": {"Ru": 22.5, "Zn": 16.1, "Al": 5.8}}, "structure": {"cell": {"a": 3.053, "c": 14.488}, "sites": [["Ru", "2g", 0, 0, 0.193], ["Ru", "2g", 0, 0, 0.3984], ["Zn", "1a", 0, 0, 0], ["Al", "1d", 0.5, 0.5, 0.5], ["Al", "2h", 0.5, 0.5, 0.1079], ["Al", "2h", 0.5, 0.5, 0.3]], "relaxed_in": "r²SCAN", "starting_structure": "a calculated one from the Alexandria database"}, "ground_state": {"method": "r²SCAN", "program": "our DFT code", "energy_above_hull_meV_per_atom": 72, "magnetic_order": "none"}, "run_times": {"this_property": ["Our DFT code, r²SCAN single point with Bader charges (10 atoms, 676 k-points): 35 s on 4 vCPUs (AMD EPYC)."]}}